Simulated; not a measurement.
{"formula": "TbCo9Si4", "space_group": "I4/mcm", "property": "Bader charges", "method": {"name": "r²SCAN, with Bader's analysis of the density", "program": "our DFT code", "known_error": "In our tests on ten compounds of lanthanides with 4f in the core, our DFT code's charge on the lanthanide was 0.03 to 0.08 e higher than VASP's, and no other element's differed by more."}, "notes": ["Sites are numbered by element in the order of the structure's list, and are given only where an element's atoms differ by 0.05 e or more.", "A Bader charge is not an oxidation state: in a salt it's usually smaller, and in an alloy it also counts how the atoms share the space.", "Our own script averages the atoms' charges, and gives any maximum of the density on a bond between two like atoms of a non-metal or metalloid to those atoms.", "Electrons between the atoms, as in an electride, count as an atom's unless the density has a maximum there.", "The remaining notes are on the crystal's structure and ground state.", "Tb is calculated as trivalent, with its 4f electrons held in the core, so their moment and levels are left out. Its PAW file is pslibrary's, regenerated with an added f projector that was set by agreement with VASP.", "r²SCAN puts the magnetic metals Cr, Fe and Co too low in energy beside many of their compounds, so one that has been made can seem unstable, most of all where that element is among its competing phases.", "r²SCAN can give a metal moments that are too large, or that the real one lacks, and can choose the wrong order."], "structure": {"cell": {"a": 7.647, "c": 11.54}, "sites": [["Tb", "4a", 0, 0, 0.25], ["Co", "4d", 0, 0.5, 0], ["Co", "16k", 0.0684, 0.1961, 0], ["Co", "16l", 0.1296, 0.6296, 0.3194], ["Si", "16l", 0.1673, 0.6673, 0.1247]], "relaxed_in": "r²SCAN", "starting_structure": "a measured one from the Crystallography Open Database"}, "values": {"mean_charges_e": {"Tb": 1.72, "Co": -0.26, "Si": 0.17}, "charges_of_unlike_sites_e": {"Co1": -0.4, "Co2": -0.14, "Co3": -0.36}, "mean_basin_volumes_Å3": {"Tb": 15.7, "Co": 11.6, "Si": 12.1}}, "ground_state": {"method": "r²SCAN", "program": "our DFT code", "energy_above_hull_meV_per_atom": 7, "magnetic_order_without_4f_moments": "ferromagnetic"}, "run_times": {"this_property": ["Our DFT code, r²SCAN single point with Bader charges (28 atoms, 400 k-points, spin-polarised): 2.3 min on 16 vCPUs (AMD EPYC)."]}}